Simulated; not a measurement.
{"formula": "Y2Si2O7", "space_group": "P2_1/c", "property": "effective masses", "method": {"name": "r²SCAN without spin–orbit coupling or phonons, as the bare bands' conductivity masses, averaged over each edge's carriers at 300 K", "program": "The DFT code and BoltzTraP2 26.3.1"}, "notes": ["A carrier's mass is the harmonic mean over directions.", "The distance to the next band is the least at one k-point, among the states within 0.1 eV of the edge.", "Coordinates of k are in the reciprocal axes of the conventional cell.", "The remaining notes are on the crystal's structure and ground state.", "The gap in r²SCAN is typically 20 to 30% too narrow, by our tests."], "caution": "Some of these results are doubtful; see the notes after them.", "structure": {"cell": {"a": 4.701, "b": 10.852, "c": 5.594, "beta": 96.08}, "sites": [["Y", "4e", 0.388, 0.1507, 0.5927], ["Si", "4e", 0.1404, 0.6118, 0.3566], ["O", "2a", 0, 0, 0], ["O", "4e", 0.1179, 0.2018, 0.2512], ["O", "4e", 0.2944, 0.5514, 0.1348], ["O", "4e", 0.3772, 0.6823, 0.5399]], "relaxed_in": "r²SCAN", "starting_structure": "a calculated one from the Materials Project"}, "values": {"electron_mass_mₑ": 0.56, "electron_masses_by_direction_mₑ": {"at 18° from a": 0.53, "along b": 0.57, "at 18° from the normal to the ab plane": 0.58}, "electron_density_of_states_mass_mₑ": 0.55, "effective_density_of_conduction_states_at_300_K_per_cm3": 1e+19, "conduction_bottom_at": "Γ", "distance_to_the_next_conduction_band_eV": 0.69, "hole_mass_mₑ": 3.2, "hole_masses_by_direction_mₑ": {"at 33° from a": 2.4, "at 33° from the normal to the ab plane": 3.3, "along b": 4.4}, "hole_density_of_states_mass_mₑ": 3.1, "effective_density_of_valence_states_at_300_K_per_cm3": 1.4e+20, "valence_top_at": "zone-boundary point k = (0.5, 0, 0)", "distance_to_the_next_valence_band_eV": 0.0}, "ground_state": {"method": "r²SCAN", "program": "dft", "energy_above_hull_meV_per_atom": 0, "magnetic_order": "none"}, "notes_on_the_results": {"on_the_method": {"known_error": "We have no test on bands as narrow as its holes', whose masses depend strongly on the functional, and whose real carriers often hop as small polarons, while in our tests the electrons' masses of 12 semiconductors were 8% off HSE06's."}}, "run_times": {"this_property": ["r²SCAN single point with band energies, 5 runs (22 atoms, 40 k-points): from 7 s (bands at 64 k-points) to 27 s (bands at 260 k-points) on 16 vCPUs (AMD EPYC), summing to 84 s.", "BoltzTraP2, band interpolation and Boltzmann transport (22 atoms, 8 bands, 573 irreducible k-points): 6 s on 4 vCPUs (AMD EPYC).", "Together these used 23 vCPU-minutes."]}}